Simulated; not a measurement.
{"molecule": "Mo(NMe2)2", "what": "The cross section and rate for the ionisation of bis(dimethylamido)molybdenum by electrons, with its polarisability, in the gas", "formula": "C4H12MoN2", "ligands": {"NMe2": "dimethylamido"}, "about": "Each species is calculated as one molecule in vacuum, in its lowest form found. Molecules are chosen to fill series, and some have never been made.", "series": ["The ions of M(NMe2)2, in the gas", "The ions of MoX2, in the gas", "The ions of MoOₙ(NMe2)2, in the gas", "The ions of Mo(NtBu)ₙ(NMe2)2, in the gas", "The ions of MoCl₂₋ₙ(NMe2)ₙ, in the gas", "The ions of Mo(NMe2)ₙ, in the gas"], "method": {"structure": "The lowest form found of the neutral, a quintet, from starts that the learned potential OrbMol-v2 proposed. It was relaxed in ωB97X-D3(BJ), in PySCF.", "cross_section": "The binary-encounter-Bethe (BEB) model of Kim and Rudd (Phys. Rev. A 50, 3954), a formula with no fitted constant, on the binding and kinetic energies of Hartree–Fock orbitals from PySCF 2.15.1. Those are in def2-TZVP. The level with the largest share (93%) of the orbital that ωB97X-D3(BJ)'s ion lacks is moved to ωB97M-V's vertical ionisation energy, as is any that lies above that, and the others keep Hartree–Fock's energies, which are often too deep. The rates depend strongly on those levels, so they're rougher than the peak. It's the total over all the ions that a collision gives, but leaves out excitation followed by autoionisation. Orbitals of like energies are listed together. Atoms beyond Ne have that basis uncontracted, and SBKJC core potentials, after Huo and Kim (Chem. Phys. Lett. 319, 576). Ionisation from those cores is left out.", "on_G₀W₀'s_levels": "The same sum, on ωB97X-D3(BJ)'s orbitals in that basis, with their binding energies from PySCF's G₀W₀ (density-fitted, by analytic continuation), and with no level moved. Each estimates a band of the photoelectron spectrum, without spin–orbit coupling, though beyond about 20 eV a real band often breaks up into satellites. Levels that DFT puts deeper than 40 eV only keep DFT's energies, and are marked so. A level's make-up is Löwdin's, in the free atoms' orbitals. Each spin has levels of its own, which only roughly stand for the ion's multiplets.", "dipole_and_polarisability": "ωB97M-V without its VV10 term, in PySCF, with all electrons in x2c-TZVPPall and diffuse functions. The polarisability is the electronic part alone, from the dipole in small static fields."}, "checks_against_measurements": ["On 1 measured peak cross section of a transition metal's compound, BEB on Hartree–Fock's levels is off by 0.30 Å² (2.0%), but that is too few to judge. BEB on G₀W₀'s levels is off by 9.7%.", "The rates, and the cross sections away from the peak, aren't checked.", "On 23 measured first photoelectron bands of transition metals' compounds (mostly closed shells), G₀W₀ is off by a mean of 0.25 eV (2.6%) and at most 0.7 eV, which passes the limit of 5% that was set beforehand. Their deeper levels aren't checked.", "On 16 measured polarisabilities (of hydrides, halides, three metallocenes and OsO4), ωB97M-V is off by a mean of 0.31 Å³ (3.6%), which passes the limit of 6% that was set beforehand, as do its trends. It had no case like this one, so this counts as unchecked."], "doubts": ["Some of these results are doubtful; see the notes after them."], "vertical_ionisation_energy_eV": {"ωB97M-V": 6.53, "PBE0-D3(BJ)": 6.42, "r²SCAN-D4": 6.36, "B2GP-PLYP-D3(BJ)": 6.68, "CCSD(T)": 6.54}, "Hartree–Fock_orbitals_[binding_eV,kinetic_eV,electrons]": [[7.4, 31.5, 1, "moved to the ionisation energy"], [8.3, 36.0, 1], [9.2, 38.6, 1], [9.4, 41.2, 1], [9.7, 41.1, 1], [10.2, 57.5, 1], [10.6, 53.2, 1], [10.9, 50.4, 1], [11.8, 45.2, 2], [12.9, 39.4, 1], [13.4, 39.3, 1], [13.7, 33.5, 4], [14.4, 27.3, 4], [16.0, 34.1, 3], [16.3, 34.2, 1], [16.5, 26.1, 4], [16.7, 28.4, 2], [17.1, 29.6, 2], [22.1, 40.1, 3], [22.4, 39.7, 1], [25.5, 36.7, 4], [31.7, 47.1, 4], [45.5, 51.4, 1], [46.9, 50.3, 2], [52.8, 49.5, 3], [78.5, 33.2, 1], [83.4, 32.5, 1], [305.9, 436.0, 8], [422.4, 601.9, 4]], "BEB_cross_section_Å²": {"8 eV": 0.274, "10 eV": 0.901, "12 eV": 1.97, "15 eV": 3.99, "20 eV": 8.36, "30 eV": 14.7, "50 eV": 19.9, "70 eV": 21.0, "100 eV": 20.5, "200 eV": 16.3, "500 eV": 9.59, "1000 eV": 5.82}, "its_peak": {"eV": 74, "Å²": 21.0}, "BEB_rate_coefficient_for_Maxwellian_electrons_m³_per_s": {"kT = 2 eV": {"value": 1.2e-15, "with_the_methods'_highest_and_lowest_ionisation_energies": [1.1e-15, 1.3e-15]}, "kT = 3 eV": {"value": 6.6e-15, "with_the_methods'_highest_and_lowest_ionisation_energies": [6.4e-15, 6.9e-15]}, "kT = 5 eV": {"value": 3.4e-14, "with_the_methods'_highest_and_lowest_ionisation_energies": [3.3e-14, 3.5e-14]}, "kT = 10 eV": {"value": 1.6e-13, "with_the_methods'_highest_and_lowest_ionisation_energies": [1.5e-13, 1.6e-13]}}, "on_G₀W₀'s_levels": {"G₀W₀_levels_[binding_eV,kinetic_eV,electrons,make-up]": [[6.8, 31.5, 1, "41% Mo 5s, 27% Mo 4d"], [7.5, 42.9, 1, "46% Mo 4d, 31% N 2p"], [7.7, 56.0, 1, "92% Mo 4d"], [8.1, 52.1, 1, "98% Mo 4d"], [8.2, 41.1, 1, "70% N 2p"], [8.5, 41.8, 1, "66% N 2p"], [8.7, 41.5, 1, "62% N 2p"], [8.8, 45.7, 1, "62% Mo 4d, 26% N 2p"], [10.6, 47.2, 1, "47% N 2p"], [10.9, 46.5, 1, "43% N 2p"], [11.8, 40.7, 1, "36% N 2p, 25% C 2p"], [12.1, 40.8, 1, "30% N 2p, 26% C 2p"], [12.9, 33.9, 4, "52% C 2p, 34% H 1s"], [13.6, 28.0, 4, "59% C 2p, 38% H 1s"], [14.9, 35.3, 4, "47% C 2p, 29% N 2p"], [15.2, 26.3, 4, "53% C 2p, 26% H 1s"], [15.5, 29.1, 3, "48% C 2p, 24% H 1s"], [15.7, 29.8, 1, "44% C 2p, 24% N 2p"], [19.7, 41.1, 4, "31% H 1s, 22% C 2p"], [22.6, 37.9, 4, "48% C 2s, 32% H 1s"], [26.9, 47.8, 4, "42% N 2s, 27% C 2s"], [42.5, 50.8, 2, "100% Mo 4p", "DFT's"], [43.3, 49.5, 1, "96% Mo 4p", "DFT's"], [45.6, 49.9, 3, "98% Mo 4p", "DFT's"], [70.2, 33.2, 1, "98% Mo 4s", "DFT's"], [72.5, 33.0, 1, "98% Mo 4s", "DFT's"], [279.9, 435.5, 8, "99% C 1s", "DFT's"], [391.5, 601.4, 4, "100% N 1s", "DFT's"]], "BEB_cross_section_Å²": {"8 eV": 0.288, "10 eV": 1.66, "12 eV": 3.21, "15 eV": 5.92, "20 eV": 11.3, "30 eV": 18.4, "50 eV": 23.8, "70 eV": 24.8, "100 eV": 23.9, "200 eV": 18.7, "500 eV": 10.9, "1000 eV": 6.58}, "its_peak": {"eV": 70, "Å²": 24.8}, "BEB_rate_coefficient_for_Maxwellian_electrons_m³_per_s": {"kT = 2 eV": 1.8e-15, "kT = 3 eV": 9.9e-15, "kT = 5 eV": 4.7e-14, "kT = 10 eV": 2e-13}, "agreement": "Its first level, at 6.75 eV, is 3% above ωB97M-V's vertical ionisation energy. Its peak is 18% above that on Hartree–Fock's levels, and its rate at kT = 3 eV is 48% above theirs."}, "in_ωB97M-V": {"dipole_moment_D": 0.72, "mean_polarisability_Å³": 19.4}, "atoms_in_ωB97X-D3(BJ)_Å": "Mo 0.000 0.000 0.000; C -2.814 1.071 -0.233; N -1.813 0.453 0.618; C -2.399 -0.090 1.831; H -3.295 1.930 0.274; H -3.616 0.361 -0.516; H -2.354 1.450 -1.161; H -1.629 -0.580 2.449; H -3.189 -0.837 1.614; H -2.859 0.709 2.445; C 0.976 -1.500 -2.432; N 0.947 -1.418 -0.982; C 1.391 -2.656 -0.365; H 0.609 -0.563 -2.881; H 0.350 -2.331 -2.814; H 2.006 -1.665 -2.803; H 2.442 -2.880 -0.629; H 1.334 -2.584 0.734; H 0.777 -3.522 -0.682", "notes_on_the_results": {"doubts": ["In the reference determinant of CCSD(T), Mo(NMe2)2⁺ at the neutral's structure is a mixture of spins (⟨S²⟩ is 4.17, against 3.75 for a pure quartet), which makes CCSD(T) and B2GP-PLYP-D3(BJ) less sure."]}, "run_times": ["ωB97X-D3(BJ) relaxations of a neutral species, with its vibrations, and its single points in four functionals and with spin–orbit coupling, and its ions at that structure, its Hartree–Fock orbitals and its dipole in small fields, in PySCF (19 atoms): 1,839 s on 8 vCPUs (AMD EPYC).", "ωB97X-D3(BJ) single points of a neutral and its cation, with the neutral's Hartree–Fock orbitals and G0W0 levels, in PySCF (19 atoms): 194 s on 8 vCPUs (Intel Xeon)."]}